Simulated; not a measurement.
{"formula": "La6GaGe2", "space_group": "Immm", "property": "magnetic ground state among collinear orders", "method": {"name": "r²SCAN", "program": "dft", "known_error": "On metals with no moment on V to Ni or in an f shell in our tests, it told rightly whether a magnet has a net moment or is an antiferromagnet in 4 of 7, gave moments to 7 of 18 that have no magnetic order, and made weak magnets' moments several times too large. Its competing phases and elements may have used any of our builds. Put on one zero, their energies agreed within 0.13 meV per atom in nine of ten, but about one magnetic run in fifty ended in another state."}, "notes": ["The moments are spins alone, and a site's is that within a sphere whose radius is about 0.4 of its atom's shortest bond.", "A label such as La1 counts that element's sites, in the structure's order.", "The polarisation is averaged over about 0.1 eV."], "caution": "Some of these results are doubtful; see the notes after them.", "values": {"magnetic_order": "ferromagnetic", "kind_of_order_is_decided_in_this_method": false, "net_moment_μB_per_formula_unit": 0.57, "magnetisation_T": 0.024, "site_moments_μB": {"La1": 0.06, "La3": 0.06, "Ga2": -0.04}, "spin_polarisation_at_fermi_level_percent": 5, "list_of_orders": [{"order": "parallel spins", "energy_meV_per_magnetic_atom": 0}, {"order": "no moments", "energy_meV_per_magnetic_atom": 4.3}]}, "structure": {"cell": {"a": 9.998, "b": 10.527, "c": 10.548}, "sites": [["La", "8l", 0, 0.1962, 0.256], ["La", "8m", 0.2891, 0, 0.33], ["La", "8n", 0.2651, 0.1743, 0], ["Ga", "2a", 0, 0, 0], ["Ga", "2c", 0.5, 0.5, 0], ["Ge", "4g", 0, 0.3587, 0], ["Ge", "4j", 0.5, 0, 0.1179]], "relaxed_in": "r²SCAN", "starting_structure": "a calculated one from the Alexandria database"}, "ground_state": {"method": "r²SCAN", "program": "dft", "energy_above_hull_meV_per_atom": 65}, "notes_on_the_results": {"notes": ["By their coarse meshes of k-points, the list's energies can be several meV off.", "The magnetic order is undecided, since the lowest states are too close to rank with confidence. One of them has no moments, and the values are for another. DFT often gives a metal weak moments that the real one lacks, so this one's may not be real.", "No state is clearly lower than this one, of those found from eight collinear starts. The list's distances and energies, per magnetic atom, are from rougher runs with fewer k-points, on the structure relaxed from parallel spins. With the two compared states relaxed and with the full k-points, the best other state lies 2.5 meV per magnetic atom higher. One rougher run, whose opposed spins are slight within the atomic spheres, ended 0.6 meV per magnetic atom above parallel spins, and isn't counted among the other states. The atoms that count as magnetic here are 2/3 of the La."]}}